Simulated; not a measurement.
{"formula": "Mg2Au8Sb", "space_group": "C2/m", "property": "Mössbauer parameters", "of": {"nucleus": "121Sb"}, "method": {"name": "r²SCAN", "program": "dft", "known_error": "In our tests its isomer shifts missed 16 measured ones by 0.5 mm/s on average, and its quadrupole couplings missed 83 measured ones of various elements, three of them Sb's, by 10% in the median."}, "notes": ["The parameters are for atoms at rest. Velocities are for the γ ray of 37.13 keV. The coupling is eQVzz, for the ground level's tabulated quadrupole moment Q of −543 mb (Stone, IAEA, INDC(NDS)-0833, 2021).", "The isomer shift is against InSb, from the density at the nucleus by a straight line that is fitted to the measured shifts of 16 sites. In our tests that line put InSb itself at +0.47 mm/s, and not at zero. How well it ranks similar crystals hasn't been tested.", "Spin–orbit coupling is left out, which can move the gradients at and beside Au and Sb. In our tests it moved some heavy elements' by next to nothing, and Bi's in Bi₂Se₃ by over half."], "caution": "Some of these results are doubtful; see the notes after them.", "structure": {"cell": {"a": 15.108, "b": 4.078, "c": 6.677, "beta": 103.51}, "sites": [["Mg", "4i", 0.2792, 0, 0.3432], ["Au", "4i", 0.1014, 0, 0.4669], ["Au", "4i", 0.1806, 0, 0.9162], ["Au", "4i", 0.3476, 0, 0.7805], ["Au", "4i", 0.4571, 0, 0.2812], ["Sb", "2a", 0, 0, 0]], "relaxed_in": "r²SCAN", "starting_structure": "a calculated one from the Alexandria database"}, "values": {"sites": {"Sb": {"isomer_shift_mm_per_s": -3.48, "quadrupole_coupling_mm_per_s": -2.74, "Vzz_1e21_V_per_m2": 6.25, "asymmetry": 0.77, "Vzz_axis": "towards a neighbouring Au"}}}, "ground_state": {"method": "r²SCAN", "program": "dft", "energy_above_hull_meV_per_atom": 76, "magnetic_order": "none"}, "notes_on_the_results": {"notes": ["At Sb, a coarser mesh of k-points changes the quadrupole coupling by 0.48 mm/s.", "By Löwdin's projections, Sb's valence shell holds 1.90 s and 3.58 p electrons, of which the p orbital along the axis of Vzz holds 1.17 electrons, and the two across it 1.20 each on average. These counts move charge from anions to cations, so they compare only between sites with like neighbours, and to about 0.03 electron. In our tests an imbalance of under 0.2 electron followed the gradient poorly. In a few test crystals an s electron was worth about −19 mm/s of shift, and a p electron +1."]}, "run_times": {"this_property": ["r²SCAN single point with electric field gradients, 2 runs (11 atoms): 13 s (450 k-points) and 28 s (1,024 k-points) on 16 vCPUs (AMD EPYC).", "r²SCAN single point (11 atoms, 450 k-points): 21 s on 16 vCPUs (AMD EPYC).", "Together these used 17 vCPU-minutes."]}}